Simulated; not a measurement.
{"formula": "La6GeAs3P2", "space_group": "C2/m", "property": "Bader charges", "method": {"name": "r²SCAN+rVV10, with Bader's analysis of the density", "program": "our DFT code", "known_error": "In our tests on over 100 crystals, our DFT code's and VASP's mean charges of an element differed by 0.01 e in the median, and by about 0.3 e at most, in perchlorates, where our DFT code's match a calculation with all the electrons."}, "notes": ["Sites are numbered by element in the order of the structure's list, and are given only where an element's atoms differ by 0.05 e or more.", "A Bader charge is not an oxidation state: in a salt it's usually smaller, and in an alloy it also counts how the atoms share the space.", "Our own script averages the atoms' charges, and gives any maximum of the density on a bond between two like atoms of a non-metal or metalloid to those atoms.", "Electrons between the atoms, as in an electride, count as an atom's unless the density has a maximum there."], "structure": {"cell": {"a": 18.907, "b": 4.324, "c": 8.728, "beta": 103.1}, "sites": [["La", "4i", 0.1683, 0, 0.0891], ["La", "4i", 0.1687, 0, 0.5806], ["La", "4i", 0.4982, 0, 0.7442], ["Ge", "2a", 0, 0, 0], ["As", "2c", 0, 0, 0.5], ["As", "4i", 0.3335, 0, 0.1667], ["P", "4i", 0.3328, 0, 0.6646]], "relaxed_in": "r²SCAN+rVV10", "starting_structure": "a calculated one from the Alexandria database"}, "values": {"mean_charges_e": {"La": 1.65, "Ge": -1.53, "As": -1.63, "P": -1.73}, "charges_of_unlike_sites_e": {"La1": 1.65, "La2": 1.69, "La3": 1.6}, "mean_basin_volumes_Å3": {"La": 23.1, "Ge": 35.9, "As": 35.3, "P": 33.6}}, "ground_state": {"method": "r²SCAN+rVV10", "program": "our DFT code", "energy_above_hull_meV_per_atom": 58, "magnetic_order": "none"}, "run_times": {"this_property": ["Our DFT code, r²SCAN+rVV10 single point with Bader charges (12 atoms, 288 k-points): 28 s on 16 vCPUs (AMD EPYC)."]}}